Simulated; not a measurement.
{"formula": "Ti2RhPdCu2Al2", "space_group": "P-4m2", "property": "electric field gradients and quadrupole couplings", "method": {"name": "r²SCAN", "program": "our DFT code", "known_error": "In our tests on 74 crystals, 83 quadrupole couplings of various elements lay typically 10% from the measured ones, and within 25% four times in five, though small ones can be far off."}, "notes": ["The gradients are for atoms at rest. Vzz is the tensor's principal value of largest size. A coupling is the size of eQVzz/h, for the isotope's tabulated quadrupole moment Q (Stone, IAEA, INDC(NDS)-0833, 2021). A site's number counts its element's sites in the structure's order.", "The gradient at Pd is what is left of large parts that cancel. In our repeats of gradients over 0.3 × 10²¹ V/m² that passed our other checks, our DFT code's and VASP's sizes differed by over a quarter at 3 of 36 sites of Pd and 12 of 55 of Pt."], "caution": "Some of these results are doubtful; see the notes after them.", "values": {"sites": {"Ti": {"Vzz_1e21_V_per_m2": -0.7, "asymmetry": 0.96, "isotope": "49Ti", "quadrupole_coupling_size_MHz": 4.16, "highest_NQR_line_MHz": 0.802}, "Rh": {"Vzz_1e21_V_per_m2": 0.3, "asymmetry": 0.0}, "Pd": {"Vzz_1e21_V_per_m2": -0.38, "asymmetry": 0.0, "isotope": "105Pd", "quadrupole_coupling_size_MHz": 6.06, "highest_NQR_line_MHz": 1.82}, "Cu1": {"Vzz_1e21_V_per_m2": 0.65, "asymmetry": 0.0, "Vzz_axis": "along c", "isotope": "63Cu", "quadrupole_coupling_size_MHz": 3.45, "highest_NQR_line_MHz": 1.72}, "Cu2": {"Vzz_1e21_V_per_m2": -0.39, "asymmetry": 0.0, "Vzz_axis": "along c", "isotope": "63Cu", "quadrupole_coupling_size_MHz": 2.07, "highest_NQR_line_MHz": 1.03}, "Al": {"Vzz_1e21_V_per_m2": -0.27, "asymmetry": 0.84, "isotope": "27Al", "quadrupole_coupling_size_MHz": 0.94, "highest_NQR_line_MHz": 0.255}}}, "structure": {"cell": {"a": 4.293, "c": 6.086}, "sites": [["Ti", "2g", 0, 0.5, 0.2442], ["Rh", "1a", 0, 0, 0], ["Pd", "1c", 0.5, 0.5, 0.5], ["Cu", "1b", 0.5, 0.5, 0], ["Cu", "1d", 0, 0, 0.5], ["Al", "2g", 0, 0.5, 0.7512]], "relaxed_in": "r²SCAN", "starting_structure": "a calculated one from the Open Quantum Materials Database"}, "ground_state": {"method": "r²SCAN", "program": "our DFT code", "energy_above_hull_meV_per_atom": 21, "magnetic_order": "none"}, "notes_on_the_results": {"notes": ["By Löwdin's projections, Cu1's d orbitals hold 9.70 electrons, and dxy + dx²−y² − (dxz + dyz)/2 − dz² is 0.00, with z along the axis of Vzz; Cu2's d orbitals hold 9.70 electrons, and dxy + dx²−y² − (dxz + dyz)/2 − dz² is 0.00, with z along the axis of Vzz. These counts move charge from anions to cations, so they compare only between sites with like neighbours, and to about 0.03 electron. A positive imbalance makes Vzz more positive, but uneven p orbitals, which aren't counted, often outweigh it.", "At Ti, Rh, Pd and Al, a coarser mesh of k-points may change the gradient by up to a quarter, or by 0.04 × 10²¹ V/m² where it is small.", "Where the asymmetry is near 1, Vzz's sign and axis say little."]}, "run_times": {"this_property": ["Our DFT code, r²SCAN single point with electric field gradients (8 atoms, 3,528 k-points): 28 s on 16 vCPUs (AMD EPYC).", "Our DFT code, r²SCAN single point with electric field gradients (8 atoms, 1,694 k-points): 47 s on 4 vCPUs (AMD EPYC).", "Our DFT code, r²SCAN single point (8 atoms, 768 k-points): 35 s on 4 vCPUs (AMD EPYC).", "Together these used 13 vCPU-minutes."]}}